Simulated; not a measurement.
{"formula": "Rb2Cu2PuTe4", "space_group": "C2/m", "property": "relaxed structure and formation energy", "method": {"name": "r²SCAN+rVV10", "program": "dft", "known_error": "On compounds of Pa to Cm in our tests, with or without rVV10, it missed over 50 measured formation enthalpies by 0.07 to 0.08 eV per atom and 147 volumes by 2.2% on average."}, "notes": ["A learned potential took the relaxation's first steps, and DFT finished it. No distortion of lower symmetry was looked for, except any that an order of spins or orbitals brings, so the crystal may be unstable against one.", "The values with spin–orbit coupling rest on a further run, with no atom moved and the spins started along c. All the others leave it out. With Pa to Cm we haven't tested the coupling's effect on the formation energy against measurement, and it can differ much between functionals and between programs.", "The hull is built from a list of measured and predicted phases of these elements, in the same method. Most of those were relaxed by a learned potential and then loosely by DFT, which in a few left the potential's cell as it was.", "In our tests the cohesive energies of 22 transition metals missed by 0.4 eV per atom on average, and a compound carries its elements' errors in proportion.", "In our tests the cohesive energies of Th to Cm missed by up to 1 eV per atom.", "The density takes Pu's mass number as 244.", "The states at the Fermi level are averaged over about 0.1 eV.", "A label such as Te1 counts that element's sites, in the structure's order.", "The formation energy is relative to bcc Rb, fcc Cu, distorted δ-Pu (not its usual form, antiferromagnetic in r²SCAN+rVV10, unlike the real metal) and trigonal Te.", "Our list of phases has no other structure of this formula, so none was compared.", "A partly filled 5f shell has several states in r²SCAN, and a calculation can end in one that is up to 0.1 eV per atom above the lowest, with another gap and another ranking of the magnetic orders. In our tests, r²SCAN's volumes for metals with moments on plutonium ran from 6% too small to 10% too large.", "The moments on plutonium are the spins alone, without the orbital moment, which opposes the spin and is usually as large or larger. The real moments on plutonium, and their order, may be quite different, and in many such metals they vanish. With five 5f electrons plutonium's real moment is about 1 μB at most, and with six it is zero, so a larger spin here doesn't mean a larger real moment.", "Plutonium has no stable isotope, so this crystal is radioactive.", "DFT can miss strong correlation in the 5f bands of plutonium, so the real states at the Fermi level may be quite different.", "r²SCAN+rVV10 can give a metal moments that are too large, or that the real one lacks, and can choose the wrong order."], "caution": "Some of these results are doubtful; see the notes after them.", "structure": {"cell": {"a": 15.992, "b": 4.298, "c": 8.627, "beta": 109.01}, "sites": [["Rb", "4i", 0.1332, 0, 0.5525], ["Cu", "4i", 0.3153, 0, 0.0107], ["Pu", "2a", 0, 0, 0], ["Te", "4i", 0.202, 0, 0.1759], ["Te", "4i", 0.475, 0, 0.2344]], "relaxed_in": "r²SCAN+rVV10", "before_relaxation": {"source": "a calculated one from the Alexandria database", "space_group": "C2/m", "cell": {"a": 16.147, "b": 4.381, "c": 8.715, "beta": 108.77}, "sites": [["Rb", "4i", 0.1346, 0, 0.5591], ["Cu", "4i", 0.3191, 0, 0.0134], ["Pu", "2a", 0, 0, 0], ["Te", "4i", 0.2004, 0, 0.1701], ["Te", "4i", 0.4776, 0, 0.2319]]}}, "values": {"formation_energy_eV_per_atom": -0.918, "energy_above_hull_meV_per_atom": 7, "cohesive_energy_eV_per_atom": 3.54, "band_gap_eV": 0.0, "states_at_fermi_level_per_eV_per_atom": 0.45, "unenhanced_sommerfeld_coefficient_mJ_per_K2_per_mol_of_atoms": 1.06, "density_g_per_cm3": 6.23, "volume_Å3_per_atom": 31.15, "magnetic_order": "ferromagnetic", "kind_of_order_is_decided_in_this_method": false, "net_moment_μB_per_formula_unit": 4.37, "formation_energy_with_spin_orbit_eV_per_atom": -0.915, "band_gap_with_spin_orbit_eV": 0.0, "states_at_fermi_level_with_spin_orbit_per_eV_per_atom": 0.48, "dimensions_of_bonding": 3, "is_polar": false, "nearest_neighbours_Å": {"Cu–Te": 2.64, "Pu–Te": 3.06, "Rb–Te": 3.61}, "neighbours": {"Rb": "7 Te (4 at 3.61 and 3 at 3.75 Å)", "Cu": "4 Te (1 at 2.64 and 3 at 2.65 Å) and 2 Cu at 2.96 Å [CuTe₄ tetrahedron, angles 106 to 112°]", "Pu": "6 Te (4 at 3.06 and 2 at 3.09 Å) [PuTe₆ octahedron]", "Te1": "3 Cu (1 at 2.64 and 2 at 2.65 Å), 1 Pu at 3.09 Å and 3 Rb (2 at 3.61 and 1 at 3.75 Å)", "Te2": "1 Cu at 2.65 Å, 2 Pu at 3.06 Å and 4 Rb (2 at 3.61 and 2 at 3.75 Å)"}, "shortest_distances_of_other_pairs_Å": {"Cu–Pu": 3.68}, "lowest_mixture_of_other_formulas": [{"formula": "RbCu2Te2", "space_group": "I4/mmm", "share_of_atoms": 0.556, "formation_energy_eV_per_atom": -0.502, "structure_is_from": "OQMD"}, {"formula": "RbPuTe2", "space_group": "R-3m", "share_of_atoms": 0.444, "formation_energy_eV_per_atom": -1.453, "structure_is_by_analogy": true}], "energy_above_that_mixture_meV_per_atom": 7}, "notes_on_the_results": {"notes": ["Through its 4 Te, Cu shares edges with 2 Cu and 2 Pu, and corners with 2 Cu (Cu–Te–Cu 109°) and 1 Pu. Through its 6 Te, Pu shares edges with 4 Cu and 2 Pu, and corners with 2 Cu. That count leaves out Rb.", "The magnetic order is undecided, since no other order was obtained on this structure.", "A distortion to a lower symmetry shifts atoms by up to 0.02 Å, which is averaged out in the structure that is given."]}, "run_times": {"relaxation_and_ground_state": ["The learned potential PET-OMat, first guess at the structure, which DFT may not use (9 atoms): 8 s on 4 vCPUs (AMD EPYC).", "r²SCAN+rVV10 single point (9 atoms, 36 k-points, spin-polarised): 2.1 min on 4 vCPUs (Intel Xeon).", "r²SCAN+rVV10 single point, 9 runs (spin-polarised): from 22 s (9 atoms, 108 k-points, light settings) to 2.7 min (18 atoms, 54 k-points, light settings) on 16 vCPUs, summing to 12 min.", "r²SCAN+rVV10 single point, 2 runs (18 atoms, 225 k-points, spin-polarised): 15 to 29 min each on 32 vCPUs (Intel Xeon).", "r²SCAN+rVV10 relaxation, 3 runs (spin-polarised): from 2.2 min (9 atoms, 144 k-points, 7 steps) to 21 min (18 atoms, 225 k-points, 6 steps) on 16 vCPUs, summing to 31 min.", "r²SCAN+rVV10 relaxation, 3 runs (18 atoms, spin-polarised): from 24 min (225 k-points, 5 steps) to 44 min (80 k-points, 12 steps) on 32 vCPUs (Intel Xeon), summing to 1.7 h.", "r²SCAN+rVV10 relaxation, with its SCF unconverged (18 atoms, 80 k-points, spin-polarised): 2.6 min on 16 vCPUs (AMD EPYC).", "r²SCAN+rVV10 single point with band energies, 2 runs (9 atoms, 384 k-points, spin-polarised): 75 s (bands at 6 k-points) and 85 s (bands at 239 k-points) on 16 vCPUs (AMD EPYC).", "r²SCAN+rVV10 single point with density of states (9 atoms, 80 k-points, 640-point k-mesh for the density of states, spin-polarised): 67 s on 16 vCPUs (Intel Xeon).", "r²SCAN+rVV10+SOC single point with density of states (9 atoms, 80 k-points, 640-point k-mesh for the density of states): 8.3 min on 16 vCPUs (Intel Xeon).", "Together these used 92 vCPU-hours."]}}